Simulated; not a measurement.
{"formula": "Y2RhAgC", "space_group": "P4/mmm", "property": "relaxed structure and formation energy", "method": {"name": "r²SCAN", "program": "dft", "known_error": "On alloys and other crystals with few anions or none in our tests, it missed measured formation enthalpies by 0.05 eV per atom and volumes by 1.5% on average. Its competing phases and elements may have used any of our builds. Put on one zero, their energies agreed within 0.13 meV per atom in nine of ten, but about one magnetic run in fifty ended in another state."}, "notes": ["A learned potential took the relaxation's first steps, and DFT finished it. No distortion of lower symmetry was looked for, except any that an order of spins or orbitals brings, so the crystal may be unstable against one.", "The hull is built from a list of measured and predicted phases of these elements, in the same method. Most of those were relaxed by a learned potential and then loosely by DFT, which in a few left the potential's cell as it was.", "In our tests the cohesive energies of 22 transition metals missed by 0.4 eV per atom on average, and a compound carries its elements' errors in proportion.", "The states at the Fermi level are averaged over about 0.1 eV.", "Our list of phases has no other structure of this formula, so none was compared."], "values": {"formation_energy_eV_per_atom": -0.53, "energy_above_hull_meV_per_atom": 45, "cohesive_energy_eV_per_atom": 5.36, "band_gap_eV": 0.0, "states_at_fermi_level_per_eV_per_atom": 0.28, "unenhanced_sommerfeld_coefficient_mJ_per_K2_per_mol_of_atoms": 0.67, "density_g_per_cm3": 6.89, "volume_Å3_per_atom": 19.32, "magnetic_order": "none", "dimensions_of_bonding": 3, "is_polar": false, "nearest_neighbours_Å": {"Rh–C": 1.93, "Y–C": 2.5, "Y–Ag": 3.16}, "neighbours": {"Y": "2 C at 2.50 Å (180° apart), 4 Rh at 3.16 Å, 4 Ag at 3.16 Å and 4 Y at 3.54 Å", "Rh": "2 C at 1.93 Å (180° apart), 8 Y at 3.16 Å and 4 Ag at 3.54 Å", "Ag": "8 Y at 3.16 Å and 4 Rh at 3.54 Å", "C": "2 Rh at 1.93 Å (180° apart) and 4 Y at 2.50 Å [CRh₂Y₄ octahedron]"}, "shortest_distances_of_other_pairs_Å": {"Rh–Rh": 3.86, "Ag–Ag": 3.86}, "lowest_mixture_of_other_formulas": [{"formula": "YRh", "space_group": "Pm-3m", "share_of_atoms": 0.4, "formation_energy_eV_per_atom": -0.874, "structure_is_from": "the Materials Project"}, {"formula": "Y4C7", "space_group": "P2_1/c", "share_of_atoms": 0.314, "formation_energy_eV_per_atom": -0.451, "structure_is_from": "the Materials Project"}, {"formula": "YAg2", "space_group": "I4/mmm", "share_of_atoms": 0.205, "formation_energy_eV_per_atom": -0.315, "structure_is_from": "the Materials Project"}, {"formula": "Y14Ag51", "space_group": "P-6", "share_of_atoms": 0.081, "formation_energy_eV_per_atom": -0.239, "structure_is_from": "the Materials Project"}], "energy_above_that_mixture_meV_per_atom": 45}, "structure": {"cell": {"a": 5.003, "c": 3.86}, "sites": [["Y", "2e", 0, 0.5, 0.5], ["Rh", "1a", 0, 0, 0], ["Ag", "1c", 0.5, 0.5, 0], ["C", "1b", 0, 0, 0.5]], "relaxed_in": "r²SCAN", "before_relaxation": {"source": "a calculated one from the Alexandria database", "space_group": "P4/mmm", "cell": {"a": 5.02, "c": 3.904}, "sites": [["Y", "2e", 0, 0.5, 0.5], ["Rh", "1a", 0, 0, 0], ["Ag", "1c", 0.5, 0.5, 0], ["C", "1b", 0, 0, 0.5]]}}, "notes_on_the_results": {"notes": ["The formation energy is relative to hcp Y (ferromagnetic in r²SCAN, unlike the real metal; the moments lower that metal by about 40 meV per Y atom), fcc Rh, fcc Ag and graphite.", "No lower state came from starting with parallel spins.", "Its electrons could fill whole bands, but these overlap the next by at least 1.98 eV."]}, "run_times": {"relaxation_and_ground_state": ["The learned potential PET-MAD, first guess at the structure, which DFT may not use (5 atoms): 12 s on 4 vCPUs (Intel Xeon).", "r²SCAN single point, 5 runs (5 atoms): from 6 s (300 k-points, light settings) to 10 s (300 k-points, spin-polarised, light settings) on 4 vCPUs (AMD EPYC), summing to 42 s.", "r²SCAN relaxation, 2 runs (5 atoms): 12 s (384 k-points, 5 steps) and 18 s (882 k-points, 3 steps) on 4 vCPUs (AMD EPYC).", "r²SCAN single point with band energies (5 atoms, 448 k-points, bands at 228 k-points): 14 s on 4 vCPUs (AMD EPYC).", "Together these used 6.5 vCPU-minutes."]}}